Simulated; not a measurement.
{"molecule": "ZnMe(nPr)", "what": "How methyl(propyl)zinc ionises, takes up an electron and breaks into ions, in the gas", "formula": "C4H10Zn", "ligands": {"Me": "methyl", "nPr": "propyl"}, "about": "Each species is calculated as one molecule in vacuum, in its lowest form found. Molecules are chosen to fill series, and some have never been made.", "series": ["The ions of MMe(nPr), in the gas", "The ions of ZnMeX, in the gas", "Ions by the loss of Me from MMe(nPr), in the gas", "Ions by the loss of Me from ZnMeX, in the gas", "Ions by the loss of nPr from MMe(nPr), in the gas", "Ions by the loss of X from ZnMeX, in the gas"], "method": {"program": "PySCF 2.15.1, with density fitting. Our own code converges most of its orbitals, by direct minimisation, moves the atoms, and does some of its sums in a faster order.", "structures": "Relaxed in ωB97X-D3(BJ) and def2-TZVP (def2-SVP on C and H past 12 atoms), with core potentials beyond Kr, and with diffuse s and p functions for an anion. Differences of its forces gave the harmonic vibrations. Hirshfeld's charges and spins rest on spherical, spin-restricted Hartree–Fock atoms in their ground configurations, with fractional fillings.", "search": "A neutral's shapes, conformers and spins were searched with the learned potential OrbMol-v2, and then with DFT. Each ion was relaxed in its likely spins, first in def2-SVP, from the neutral's structure, from forms that the potential proposed and, with up to 8 atoms, from stretched and bent ones. It's the lowest form that any start reached, even if its bonds changed. Other isomers weren't searched for, and may lie lower.", "energies": "Differences of single points on those structures, with all electrons and scalar relativity (X2C), in x2c-TZVPPall with diffuse s, p and d functions (on H, x2c-TZVPall with a diffuse s). Each electronic state is the lowest found in ωB97X-D3(BJ), and the other methods start from it. Open shells are unrestricted, and so is a singlet where that was found to lower it. The main method is ωB97M-V, whose VV10 term is added after convergence, and B2GP-PLYP is a double hybrid. Each species has the spin that is lowest in ωB97M-V, unless all three other functionals put another lower. PBE0, and r²SCAN more so, tend to spread a hole or an extra electron too widely, which makes such ions too stable. An anion counts only if it holds its electron, in ωB97M-V and at its own structure, since the energy of one that doesn't depends on the basis.", "CCSD(T)": "On BHandHLYP's determinant of the same state, in x2c-QZVPPall with diffuse s to f functions (on H, x2c-TZVPPall with diffuse s and p). The empty orbitals are cut to the natural ones with fillings over about 10⁻⁴, and MP2 adds the rest. The valence is correlated, with the outer core of groups 1 to 12 and the filled d shell of groups 13 and 14. It isn't extrapolated to a complete basis.", "shared_terms": "Every method's value includes the same spin–orbit shift, from two-component X2C with Boettger's screening, in a split-valence basis, with 30% exact and 70% non-collinear Slater exchange, whose spin part is scaled where a transition metal's spin would otherwise change. In tests that scaling itself lowered a state by up to 0.14 eV (2% of an ionisation energy), and which states had it isn't recorded. The shift can also miss much of a degenerate level's lowering, which matters most in small radicals of heavy metals. Adiabatic values and thresholds are for 0 K, with the same unscaled zero-point energies. Vertical ones have none. An affinity is positive where the anion lies below the neutral.", "neutrals_whose_search_was_refined_in_PBE0-D3(BJ)_in_dft": ["ZnMe(nPr)", "Zn(nPr)", "CH3", "ZnMe", "nPr"]}, "checks_against_measurements": ["On 58 measured vertical ionisation energies of main-group molecules (all closed-shell, and mostly halides, hydrides and organics), ωB97M-V is off by a mean of 0.14 eV (1.3%), which passes the limit of 3% that was set beforehand, as do its trends. Its mean signed error is -0.7%, and its largest is 0.64 eV. Its differences between related molecules are 8% off, and 123 of the 123 that are clearly not zero have the right sign. The other methods' mean errors are PBE0-D3(BJ) 2.6% on 58, r²SCAN-D4 3.9% on 58, B2GP-PLYP-D3(BJ) 1.5% on 58, CCSD(T) 0.8% on 57.", "On 34 measured adiabatic ionisation energies of main-group molecules (mostly small hydrides, halides and alkyls, and none of Ga, In, Sn or Zn), ωB97M-V is off by a mean of 0.16 eV (1.6%), which passes the limit of 3% that was set beforehand, as do its trends. It had no case like this one, so this counts as unchecked.", "On 16 measured thresholds of dissociative ionisation (of halomethanes, three hydrides and three carbonyls), ωB97M-V is off by a mean of 0.25 eV (2.1%), which passes the limit of 3% that was set beforehand, as do its trends. It had no case like this one, so this counts as unchecked.", "Vertical affinities and the other thresholds have no check of their own."], "check_of_the_search": "120 of these molecules, of up to 25 atoms, were drawn at random and calculated again from other starts, with twice the search. Of 63 main-group ones, 59 kept their ionisation energies and adiabatic affinity within 0.05 eV (about 0.5% of an ionisation energy), and in 1 a value changed by over 0.2 eV or only one search found the ion. Of 57 with a transition metal, 54 kept their ionisation energies and adiabatic affinity within 0.05 eV (about 0.5% of an ionisation energy), and in none a value changed by over 0.2 eV or only one search found the ion.", "check_in_a_second_code": "Psi4 1.11 repeated ωB97M-V's single points for 56 small molecules drawn at random, from its own first guess and with no search for the electronic state. Of 99 adiabatic ionisation energies and affinities, 88 agree within 0.02 eV (about 0.2% of an ionisation energy, or 1% of an affinity), and 9 differ by over 0.1 eV. In 8 of those Psi4's total energies are the higher, as they would be if it stopped in a higher state. The median difference is 0.3 meV. ", "ionisation": {"vertical_ionisation_energy": {"eV": {"ωB97M-V": 8.96, "PBE0-D3(BJ)": 8.7, "r²SCAN-D4": 8.6, "B2GP-PLYP-D3(BJ)": 8.87, "CCSD(T)": 8.98}, "agreement": "They agree on its sign, and span 0.38 eV (4% of ωB97M-V's).", "of_which_eV": {"spin–orbit": 0.0}}, "adiabatic_ionisation_energy": {"eV": {"ωB97M-V": 8.39, "PBE0-D3(BJ)": 8.19, "r²SCAN-D4": 8.12, "B2GP-PLYP-D3(BJ)": 8.33, "CCSD(T)": 8.44}, "agreement": "They agree on its sign, and span 0.32 eV (4% of ωB97M-V's).", "of_which_eV": {"zero-point": -0.06, "spin–orbit": 0.0}}, "the_ion's_relaxation_from_the_neutral's_structure_in_ωB97M-V_eV": -0.51, "the_orbital_that_is_emptied_in_ωB97M-V": {"percent_on": {"C 2p": 80, "H 1s": 9, "C 2s": 5, "beyond the free atoms' filled and partly filled shells": 4}, "rms_radius_Å": 2.1, "without_that_electron_it_is_a": "doublet"}}, "attachment": {"notes": ["At the neutral's structure, ZnMe(nPr)⁻ isn't bound in these calculations, so no vertical affinity is given.", "No form of ZnMe(nPr)⁻ was found that holds its electron and lies less than 1 eV above ZnMe(nPr), in ωB97X-D3(BJ) and without zero-point energy."]}, "breaking": {"a_threshold_is": "The least energy that an electron has to bring, for two parts at rest in their lowest forms. An ion can appear later than that, since no barrier or rate of breaking is calculated, and attachment happens only at the molecule's resonances, which aren't calculated either. A negative threshold means that the step gives out energy. To break a bond into neutrals or an ion pair, an electron usually has to excite the molecule first, which can take several eV more than the energy given. Only the breaks that are listed were calculated, and another, such as one within a ligand or the loss of H2 or HX, may need less.", "breaks": [{"parts": [{"species": "Zn(nPr)", "name": "propylzinc", "spins": {"Zn(nPr)": "doublet", "Zn(nPr)⁺": "singlet", "Zn(nPr)⁻": "singlet"}, "in_ωB97M-V_eV": {"adiabatic ionisation energy": 6.85, "adiabatic electron affinity": 0.82}}, {"species": "CH3", "name": "methyl radical", "spins": {"CH3": "doublet", "CH3⁺": "singlet", "CH3⁻": "singlet"}, "in_ωB97M-V_eV": {"adiabatic ionisation energy": 9.74, "adiabatic electron affinity": 0.05}}], "thresholds": [{"bond dissociation energy at 0 K": "ZnMe(nPr) → Zn(nPr) + CH3", "eV": {"ωB97M-V": 3.11, "PBE0-D3(BJ)": 2.97, "r²SCAN-D4": 2.86, "B2GP-PLYP-D3(BJ)": 2.99, "CCSD(T)": 3.15}, "agreement": "They agree on its sign, and span 0.29 eV (9% of ωB97M-V's).", "of_which_eV": {"zero-point": -0.17, "spin–orbit": 0.0}}, {"dissociative ionisation": "e⁻ + ZnMe(nPr) → Zn(nPr)⁺ + CH3 + 2 e⁻", "eV": {"ωB97M-V": 9.96, "PBE0-D3(BJ)": 9.81, "r²SCAN-D4": 9.8, "B2GP-PLYP-D3(BJ)": 9.8, "CCSD(T)": 9.98}, "agreement": "They agree on its sign, and span 0.18 eV (2% of ωB97M-V's).", "of_which_eV": {"zero-point": -0.15, "spin–orbit": 0.0}, "dissociation_energy_of_ZnMe(nPr)⁺_into_these_in_ωB97M-V_eV": 1.56}, {"dissociative ionisation": "e⁻ + ZnMe(nPr) → Zn(nPr) + CH3⁺ + 2 e⁻", "eV": {"ωB97M-V": 12.84, "PBE0-D3(BJ)": 12.96, "r²SCAN-D4": 13.01, "B2GP-PLYP-D3(BJ)": 12.77, "CCSD(T)": 12.96}, "agreement": "They agree on its sign, and span 0.24 eV (2% of ωB97M-V's).", "of_which_eV": {"zero-point": -0.13, "spin–orbit": 0.0}, "dissociation_energy_of_ZnMe(nPr)⁺_into_these_in_ωB97M-V_eV": 4.45}, {"dissociative attachment": "e⁻ + ZnMe(nPr) → Zn(nPr)⁻ + CH3", "eV": {"ωB97M-V": 2.28, "PBE0-D3(BJ)": 2.21, "r²SCAN-D4": 2.12, "B2GP-PLYP-D3(BJ)": 2.22, "CCSD(T)": 2.29}, "agreement": "They agree on its sign, and span 0.17 eV (7% of ωB97M-V's).", "of_which_eV": {"zero-point": -0.23, "spin–orbit": 0.0}}, {"dissociative attachment": "e⁻ + ZnMe(nPr) → Zn(nPr) + CH3⁻", "eV": {"ωB97M-V": 3.05, "PBE0-D3(BJ)": 3.04, "r²SCAN-D4": 2.99, "B2GP-PLYP-D3(BJ)": 3.04, "CCSD(T)": 3.09}, "agreement": "They agree on its sign, and span 0.10 eV (3% of ωB97M-V's).", "of_which_eV": {"zero-point": -0.2, "spin–orbit": 0.0}}, {"ion pair": "e⁻ + ZnMe(nPr) → Zn(nPr)⁺ + CH3⁻ + e⁻", "eV": {"ωB97M-V": 9.9, "PBE0-D3(BJ)": 9.89, "r²SCAN-D4": 9.93, "B2GP-PLYP-D3(BJ)": 9.84, "CCSD(T)": 9.93}, "agreement": "They agree on its sign, and span 0.09 eV (1% of ωB97M-V's).", "of_which_eV": {"zero-point": -0.18, "spin–orbit": 0.0}}]}, {"parts": [{"species": "ZnMe", "name": "methylzinc", "spins": {"ZnMe": "doublet", "ZnMe⁺": "singlet", "ZnMe⁻": "singlet"}, "in_ωB97M-V_eV": {"adiabatic ionisation energy": 7.25, "adiabatic electron affinity": 0.81}}, {"species": "nPr", "name": "propyl radical", "spins": {"nPr": "doublet", "nPr⁺": "singlet", "nPr⁻": "singlet"}, "in_ωB97M-V_eV": {"adiabatic ionisation energy, to nPr⁺ (rearranged)": 7.09, "adiabatic electron affinity": -0.07}, "notes": ["nPr⁺ has 1 stretched or broken C–H bond (1.97 Å) and 1 new C–H contact at a bonding distance (1.12 Å).", "In the search's def2-SVP, the lowest form with the neutral's bonds is a singlet 0.4 eV higher, which may not be a minimum."]}], "thresholds": [{"bond dissociation energy at 0 K": "ZnMe(nPr) → ZnMe + nPr", "eV": {"ωB97M-V": 2.92, "PBE0-D3(BJ)": 2.77, "r²SCAN-D4": 2.68, "B2GP-PLYP-D3(BJ)": 2.85, "CCSD(T)": 3.06}, "agreement": "They agree on its sign, and span 0.38 eV (13% of ωB97M-V's).", "of_which_eV": {"zero-point": -0.16, "spin–orbit": 0.0}}, {"dissociative ionisation": "e⁻ + ZnMe(nPr) → ZnMe⁺ + nPr + 2 e⁻", "eV": {"ωB97M-V": 10.17, "PBE0-D3(BJ)": 10.08, "r²SCAN-D4": 10.13, "B2GP-PLYP-D3(BJ)": 10.09, "CCSD(T)": 10.3}, "agreement": "They agree on its sign, and span 0.22 eV (2% of ωB97M-V's).", "of_which_eV": {"zero-point": -0.12, "spin–orbit": 0.0}, "dissociation_energy_of_ZnMe(nPr)⁺_into_these_in_ωB97M-V_eV": 1.77}, {"dissociative ionisation": "e⁻ + ZnMe(nPr) → ZnMe + nPr⁺ (rearranged) + 2 e⁻", "eV": {"ωB97M-V": 10.01, "PBE0-D3(BJ)": 9.98, "r²SCAN-D4": 9.93, "B2GP-PLYP-D3(BJ)": 10.04, "CCSD(T)": 10.34}, "agreement": "They agree on its sign, and span 0.41 eV (4% of ωB97M-V's).", "of_which_eV": {"zero-point": -0.15, "spin–orbit": 0.0}, "dissociation_energy_of_ZnMe(nPr)⁺_into_these_in_ωB97M-V_eV": 1.61}, {"dissociative attachment": "e⁻ + ZnMe(nPr) → ZnMe⁻ + nPr", "eV": {"ωB97M-V": 2.11, "PBE0-D3(BJ)": 2.02, "r²SCAN-D4": 1.96, "B2GP-PLYP-D3(BJ)": 2.09, "CCSD(T)": 2.21}, "agreement": "They agree on its sign, and span 0.25 eV (12% of ωB97M-V's).", "of_which_eV": {"zero-point": -0.21, "spin–orbit": 0.0}}, {"dissociative attachment": "e⁻ + ZnMe(nPr) → ZnMe + nPr⁻", "eV": {"ωB97M-V": 2.99, "PBE0-D3(BJ)": 2.96, "r²SCAN-D4": 2.89, "B2GP-PLYP-D3(BJ)": 2.99, "CCSD(T)": 3.09}, "agreement": "They agree on its sign, and span 0.20 eV (7% of ωB97M-V's).", "of_which_eV": {"zero-point": -0.2, "spin–orbit": 0.0}}, {"ion pair": "e⁻ + ZnMe(nPr) → ZnMe⁻ + nPr⁺ (rearranged) + e⁻", "eV": {"ωB97M-V": 9.2, "PBE0-D3(BJ)": 9.23, "r²SCAN-D4": 9.2, "B2GP-PLYP-D3(BJ)": 9.28, "CCSD(T)": 9.49}, "agreement": "They agree on its sign, and span 0.29 eV (3% of ωB97M-V's).", "of_which_eV": {"zero-point": -0.2, "spin–orbit": 0.0}}]}], "notes": ["In ωB97M-V the lowest dissociative ionisation here is e⁻ + ZnMe(nPr) → Zn(nPr)⁺ + CH3 + 2 e⁻, at 9.96 eV. It's the lowest in the other methods too.", "In ωB97M-V the lowest dissociative attachment here is e⁻ + ZnMe(nPr) → ZnMe⁻ + nPr, at 2.11 eV. It's the lowest in the other methods too."]}, "structures": [{"species": "ZnMe(nPr)", "spin": "singlet", "in_ωB97X-D3(BJ)": {"parts": [{"part": "Zn", "count": 1, "Hirshfeld_charge_e": 0.47}, {"part": "Me", "count": 1, "distances_Å": {"Zn–C": 1.945}, "Hirshfeld_charge_e": -0.24}, {"part": "nPr", "count": 1, "distances_Å": {"Zn–C": 1.956}, "Hirshfeld_charge_e": -0.23}], "angles_degrees": {"C–Zn–C": [180]}, "zero_point_energy_eV": 3.507, "atoms_Å": "Zn 0.000 0.000 0.000; C -1.746 0.672 -0.533; H -1.655 1.518 -1.235; H -2.324 1.026 0.337; H -2.345 -0.108 -1.033; C 2.926 1.551 0.119; C 2.937 0.042 -0.128; C 1.753 -0.685 0.530; H 3.804 2.049 -0.323; H 2.921 1.774 1.199; H 2.026 2.022 -0.317; H 2.936 -0.144 -1.217; H 3.895 -0.371 0.241; H 1.838 -0.603 1.630; H 1.802 -1.767 0.311"}}, {"species": "ZnMe(nPr)⁺", "spin": "doublet", "⟨S²⟩_in_ωB97M-V": 0.76, "starts_relaxed": {"by the learned potential": 22, "by DFT": 3}, "in_ωB97X-D3(BJ)": {"parts": [{"part": "Zn", "count": 1, "Hirshfeld_charge_e": 0.62, "Hirshfeld_spin": 0.1}, {"part": "Me", "count": 1, "distances_Å": {"Zn–C": 1.956}, "Hirshfeld_charge_e": 0.02, "Hirshfeld_spin": 0.21}, {"part": "nPr", "count": 1, "distances_Å": {"Zn–C": 2.151}, "Hirshfeld_charge_e": 0.36, "Hirshfeld_spin": 0.69}], "angles_degrees": {"C–Zn–C": [178]}, "zero_point_energy_eV": 3.446, "atoms_Å": "Zn 0.000 0.000 0.000; C 1.231 -0.328 1.484; H 0.729 -1.012 2.182; H 1.446 0.642 1.953; H 2.139 -0.780 1.060; C -1.920 2.456 -0.449; C -2.413 1.146 -1.065; C -1.355 0.273 -1.648; H -1.342 2.277 0.478; H -2.766 3.098 -0.167; H -1.284 3.021 -1.148; H -3.068 1.375 -1.940; H -3.064 0.581 -0.377; H -1.597 -0.771 -1.897; H -0.597 0.739 -2.301"}}], "run_times": ["ωB97X-D3(BJ) relaxations of a neutral species, with its vibrations, and its single points in four functionals and with spin–orbit coupling, and its ions at that structure, its Hartree–Fock orbitals and its dipole in small fields, in PySCF, 5 runs (4 to 15 atoms): 35 to 707 s each on 4 vCPUs (AMD EPYC, Intel Xeon).", "CCSD(T) in a quadruple-zeta basis, in PySCF, 9 runs (11 to 15 atoms): 146 to 4,317 s each on 16 vCPUs (AMD EPYC, Intel Xeon).", "search over the ions' shapes, conformers and spins, with the learned potential OrbMol-v2, 5 runs (4 to 15 atoms): 16 to 96 s each on 4 vCPUs (AMD EPYC).", "ωB97X-D3(BJ) relaxations of a cation, with its vibrations, and its single points in four functionals and with spin–orbit coupling, in PySCF, 5 runs (4 to 15 atoms): 17 to 575 s each on 4 vCPUs (AMD EPYC, Intel Xeon).", "ωB97X-D3(BJ) relaxations of an anion, in PySCF (15 atoms): 381 s on 4 vCPUs (AMD EPYC).", "ωB97X-D3(BJ) relaxations of an anion, with its vibrations, and its single points in four functionals and with spin–orbit coupling, in PySCF, 4 runs (4 to 11 atoms): 29 to 678 s each on 4 vCPUs (AMD EPYC).", "CCSD(T) in a quadruple-zeta basis, in PySCF, 6 runs (4 to 10 atoms): 9 to 177 s each on 4 vCPUs (AMD EPYC, Intel Xeon).", "CCSD(T) in a quadruple-zeta basis, in PySCF, 6 runs (5 atoms): 27 to 165 s each on 8 vCPUs (AMD EPYC, Intel Xeon)."]}